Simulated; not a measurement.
{"formula": "CsBaMoF6", "space_group": "Imma", "property": "effective masses", "method": {"name": "r²SCAN+U without spin–orbit coupling or phonons, as the bare bands' conductivity masses, averaged over each edge's carriers at 300 K", "program": "The DFT code and BoltzTraP2 26.3.1"}, "notes": ["A carrier's mass is the harmonic mean over directions.", "The distance to the next band is the least at one k-point, among the states within 0.1 eV of the edge.", "A density-of-states mass is that of one band with both spins which would hold as many carriers.", "The moments are held in their order, which a real crystal may have lost at 300 K. Another order, even of nearly the same energy, can halve or double a heavy mass.", "Values are capped at 50 mₑ. A heavier mass is only rough, and the interpolation's noise can make it far too light.", "These masses can depend strongly on the U, and with the same U two codes differed by a quarter in one of our tests. Real carriers in such a crystal may hop as small polarons, which are left out.", "The remaining notes are on the crystal's structure and ground state.", "The gap in r²SCAN+U may be too narrow, but a U on Mo or W can also open a gap in a crystal that is really a metal.", "r²SCAN+U can choose the wrong magnetic order, or give one to a crystal that really has none."], "caution": "Some of these results are doubtful; see the notes after them.", "structure": {"cell": {"a": 7.827, "b": 8.553, "c": 10.882}, "sites": [["Cs", "4e", 0, 0.25, 0.5958], ["Ba", "4a", 0, 0, 0], ["Mo", "4c", 0.25, 0.25, 0.25], ["F", "4e", 0, 0.25, 0.1787], ["F", "4e", 0, 0.25, 0.8762], ["F", "16j", 0.2132, 0.0815, 0.3808]], "relaxed_in": "r²SCAN+U (U = 2.7 eV on Mo)", "starting_structure": "a calculated one from the Alexandria database"}, "values": {"electron_mass_mₑ": 1.2, "electron_masses_by_direction_mₑ": {"along a": 0.55, "along c": 2.7, "along b": 4.1}, "electron_density_of_states_mass_mₑ": 1.0, "effective_density_of_conduction_states_at_300_K_per_cm3": 2.6e+19, "conduction_bottom_at": "Γ", "distance_to_the_next_conduction_band_of_its_spin_eV": 0.89, "distance_to_the_conduction_bottom_of_the_other_spin_eV": 0.65, "hole_mass_mₑ": "over 50", "hole_masses_by_direction_mₑ": {"along b": "over 50", "along c": "over 50", "along a": "over 50"}, "hole_density_of_states_mass_mₑ": 21, "effective_density_of_valence_states_at_300_K_per_cm3": 2.5e+21, "valence_top_at": "Γ", "distance_to_the_next_valence_band_of_its_spin_eV": 0.0, "distance_to_the_valence_top_of_the_other_spin_eV": 2.27}, "ground_state": {"method": "r²SCAN+U", "program": "dft", "energy_above_hull_meV_per_atom": 28, "magnetic_order": "ferromagnetic", "kind_of_order_is_decided_in_this_method": false}, "notes_on_the_results": {"notes": ["Holes, whose edge lies at Γ: 120 mₑ along b, 190 along c and 230 along a, with a harmonic mean of 170. Their density-of-states mass, that of one band with both spins which would hold as many carriers as all their valleys do, is 21.5 mₑ. At the edge's own wavevector, the next band of its spin lies 0.02 eV lower. Among the states within 0.1 eV of the edge, that vertical distance falls to zero. The other spin's edge lies about 2.27 eV lower.", "The remaining notes are on the crystal's structure and ground state.", "The magnetic order is undecided, since the lowest states are too close to rank with confidence.", "The gap depends on the order: in r²SCAN+U and on the same k-points, another state, with opposed spins and no net moment, has a gap that is 0.11 eV wider."], "on_the_method": {"known_error": "We have no test on magnets or on bands as narrow as its holes', whose masses depend strongly on the functional and the U, and whose real carriers often hop as small polarons."}}, "run_times": {"this_property": ["r²SCAN+U single point with band energies, 6 runs (18 atoms, 128 k-points, spin-polarised): from 16 s (bands at 30 k-points) to 2.1 min (bands at 320 k-points) on 16 vCPUs, summing to 5.9 min.", "BoltzTraP2, band interpolation and Boltzmann transport (18 atoms, 4 bands, 332 irreducible k-points): 3 s on 4 vCPUs (AMD EPYC).", "Together these used 95 vCPU-minutes."]}}